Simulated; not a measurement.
{"step": "PH2* → PH* + H*", "face": "RuAl(100)", "about": "Part of a network of reactions for the thermal atomic layer deposition of RuAl on itself. The slab was cut from the crystal at rev-vdW-DF2's lattice (a = 2.993 Å), and is 8.8 Å thick, with its lowest 57% of atoms held and Al outermost. In rev-vdW-DF2 it had the lowest surface energy of 8 endings of 5 low-index faces that aren't polar, each in its smallest cell, at chemical potentials midway between those of the film's equilibria with its two neighbouring solids. In rev-vdW-DF2's tests of this slab with Cl, CO and an adatom, a finer k-mesh than the energies' moved an energy of adsorption by up to 0.02 eV (0.9%), a wider cell (where the site was the same) by 0.02 eV (0.9%), and more held layers by 0.02 eV (1.2%), where the percentages are of those energies' mean size.", "method": "Plane-wave PAW DFT in our DFT code. rev-vdW-DF2 made the structures and vibrations, from starts that learned potentials proposed, and r²SCAN+rVV10, optB88-vdW and RPBE are single points on those structures. optB88-vdW is close kin to rev-vdW-DF2, so their agreement shows little, and RPBE has no dispersion, so it binds large fragments too weakly. A star marks what is adsorbed. Each fragment is alone in its cell on a clean face, where a film that grows is crowded and rough. Energies are electronic, with no zero-point energy unless they say so. The slab is Al48Ru36, with its lowest 48 atoms held, in a cell of 1.07 nm² by 25 Å, with a dipole correction. Its k-mesh is 2×2 shifted for structures and 3×3 for energies, which are extrapolated from a Gaussian smearing of 0.2 eV. Each energy had a search for lower electronic states. rev-vdW-DF2's also tested for a magnet, and the other methods have spin only where it found one. Wavenumbers are with the slab held still, so by the reduced mass the stretch of a bond to one of its atoms is too low, by up to about half where that atom is much the lighter. Reactants and products are each at their lowest found, and apart, from runs that aren't among those timed here. Atoms count as bonded within 1.22 times the sum of their covalent radii plus 0.1 Å, and hollows of different stacking aren't told apart.", "search": "The learned potential PET-MAD began 18 scans and 40 guesses with the bonds half made, and refined the lowest, which it also tried at 24 other places. Another learned potential climbed from 32 copies of the lowest tops. DFT tried 3 of the lowest paths, and a lower one may exist. Moves between sites and conformers are taken to be faster than the step. One calculator jumped between all these structures, which is the likely cause of any warning on its trajectory's energy.", "known_errors": ["Against 15 barriers of small molecules on Ru, Rh, Ir and NiAl, derived from measurements (three are those of functionals that match molecular beams, one of them RPBE), the mean absolute error was 0.41 eV (46% of the mean size) in rev-vdW-DF2, 0.50 (55%) in r²SCAN+rVV10, 0.35 (39%) in optB88-vdW and 0.16 (18%) in RPBE. On average rev-vdW-DF2 put the 7 from the gas 0.56 eV (77%) too low, the 5 splittings on the surface 0.29 eV (31%) too low and the 3 recombinations 0.28 eV (22%) too high. In rev-vdW-DF2, 29 differences between them of over 0.2 eV (0.87 on average) were 58% off, and 86% had the right sign. So rev-vdW-DF2 missed our pass mark (0.2 eV and 25%, with differences under 50% off and 85% right in sign). RPBE met it. Trends between faces are barely tested. No measured case had a halogen, a precursor or a large ligand, or was on Mo or a silicide.", "A random 162 steps were searched again on PET-MAD alone, about three times as hard and from another seed. In rev-vdW-DF2 its top was over 0.1 eV lower (about 14% of a typical barrier) in 24, and that much higher in 11. Only 10 of the lower ones were converged saddles that lead to the products, and those were at most 0.5 eV lower.", "As a test of the program alone, VASP made r²SCAN+rVV10 single points on the same structures for 1099 steps of smaller fragments without spin. Its barriers differed from our DFT code's by a mean 0.004 eV (0.6% of their mean size), and by at most 0.03."], "outcome": "The top is a saddle that was converged on DFT's forces, with a negative curvature along its mode. DFT relaxations from its two sides gave the structures before and after it. Those could stop at 0.05 eV/Å, so either may be a shelf and no true minimum.", "top_above_the_reactants_eV": {"rev-vdW-DF2": 0.49, "r²SCAN+rVV10": 0.51, "optB88-vdW": 0.54, "RPBE": 0.61, "range": "0.12 eV, 22% of their mean size (0.05 eV without RPBE)"}, "reaction_energy_eV": {"rev-vdW-DF2": 0.01, "r²SCAN+rVV10": 0.05, "optB88-vdW": 0.04, "RPBE": 0.1, "range": "0.09 eV, of values near zero (0.04 eV without RPBE)", "signs": "too near zero to tell"}, "rates": {"about": "By transition-state theory, at kT/h over the highest in free energy of the top and the two sides, with no tunnelling, diffusion or count of equivalent paths. Where two fragments meet, a constant is per site, and is to be multiplied by both coverages. The adsorbate's atoms vibrate harmonically on a rigid slab, with imaginary modes and those under 50 cm⁻¹ raised to that, which understates the entropy of what is loosely bound.", "°C": [200, 300, 400], "forward": {"rev-vdW-DF2_zero_point_change_to_the_top_eV": -0.12, "rev-vdW-DF2_prefactor_over_the_top_at_300_°C_per_s": "3.5e+12", "log10_rate_constant_per_s": {"rev-vdW-DF2": [8.6, 9.3, 9.8], "r²SCAN+rVV10": [8.4, 9.1, 9.7], "optB88-vdW": [8.0, 8.8, 9.4], "RPBE": [7.4, 8.3, 9.0], "range": [1.2, 1.0, 0.8], "range_without_RPBE": [0.6, 0.5, 0.4]}}, "backward": {"rev-vdW-DF2_zero_point_change_to_the_top_eV": -0.05, "rev-vdW-DF2_prefactor_over_the_top_at_300_°C_per_s": "6.6e+12", "log10_rate_constant_per_s": {"rev-vdW-DF2": [8.2, 9.0, 9.6], "r²SCAN+rVV10": [8.5, 9.2, 9.8], "optB88-vdW": [7.9, 8.8, 9.4], "RPBE": [7.9, 8.8, 9.4], "range": [0.6, 0.4, 0.4], "range_without_RPBE": [0.6, 0.4, 0.4]}}}, "in_rev-vdW-DF2": {"apart": {"PH2*": "P to 2 Al", "H*": "H to 1 Al", "PH*": "P to 4 Al and 1 Ru; H to 1 Al"}, "along_the_path": {"before": {"eV_against_the_top_on_the_structures_mesh": -0.46, "parting_P1–H2_Å": 1.68, "bonded": "P to 4 Al and 1 Ru; H to 1 Al (×2)"}, "top": {"eV_against_the_top_on_the_structures_mesh": 0.0, "parting_P1–H2_Å": 3.35, "bonded": "P to 4 Al and 1 Ru; H to 2 Al; H to 1 Al"}, "after": {"eV_against_the_top_on_the_structures_mesh": -0.45, "parting_P1–H2_Å": 4.88, "bonded": "P to 4 Al and 1 Ru; H to 1 Al (×2)"}}, "at_the_top": {"bonds_to_the_slab_Å": {"P1–Al(s)": [2.48, 2.58, 2.59, 2.79], "P1–Ru(s)": [2.62], "H2–Al(s)": [1.79, 2.0], "H3–Al(s)": [1.93]}, "own_bonds_Å": {"P1–H3": 1.51}, "bader_charge_e": -2.06, "bader_charges_e": {"P1": -0.75, "H2": -0.78, "H3": -0.53}, "work_function_eV": {"clean": 3.36, "with_it": 3.9}, "d_band_centre_of_the_bonded_atoms_when_clean_eV": -1.24, "largest_move_of_a_slab_atom_Å": 0.24, "wavenumbers_cm-1": "30 165 198 227 510 605 890 1168 1698", "structure_Å": "P1 0.00 0.00 1.49; H2 1.63 -2.92 1.44; H3 -0.19 1.46 1.83; Ru(s) 0.07 -0.10 -1.13; Al(s) -2.03 -0.49 0.14; Al(s) 0.61 -2.34 0.08; Al(s) 2.16 0.32 0.09; Al(s) -0.38 2.08 0.01; Al(s) 2.84 -3.73 0.07"}}, "doubts": ["Some of these results are doubtful; see the notes after them."], "notes_on_the_results": {"doubts": ["On a rigid slab the saddle has no imaginary mode, so its lowest one is left out of the rates."]}, "run_times": ["a search for a fragment's poses with the learned potential PET-MAD (87 atoms): 77 s on 16 vCPUs (AMD EPYC).", "a search for a step's saddles with the learned potential PET-MAD (87 atoms): 547 s on 16 vCPUs (AMD EPYC).", "rev-vdW-DF2 search for a saddle and its ends in our DFT code, with the learned potential PET-MAD choosing the steps, 2 runs (87 atoms): 869 to 2,188 s each on 16 vCPUs (Intel Xeon).", "rev-vdW-DF2 relaxation of a slab in our DFT code (84 atoms): 28 s on 16 vCPUs (AMD EPYC).", "rev-vdW-DF2 single point on a slab in our DFT code, with a search for lower electronic states, 3 runs (84 to 87 atoms): 19 to 194 s each on 16 vCPUs (AMD EPYC).", "r²SCAN+rVV10 single point on a slab in our DFT code, with a search for lower electronic states, 2 runs (84 to 87 atoms): 89 to 92 s each on 16 vCPUs (AMD EPYC).", "optB88-vdW single point on a slab in our DFT code, with a search for lower electronic states, 2 runs (84 to 87 atoms): 36 to 42 s each on 16 vCPUs (AMD EPYC).", "RPBE single point on a slab in our DFT code, with a search for lower electronic states, 2 runs (84 to 87 atoms): 21 to 76 s each on 16 vCPUs (AMD EPYC, Intel Xeon).", "searches for saddles and their ends with a learned potential, and not DFT (87 atoms): 22 s on one shared H100.", "rev-vdW-DF2 force constants of an adsorbate by finite differences in our DFT code (87 atoms): 220 s on 16 vCPUs (AMD EPYC)."]}